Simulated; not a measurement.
{"formula": "Mg2FeNbO6", "space_group": "R3", "property": "effective masses", "method": {"name": "r²SCAN+U without spin–orbit coupling or phonons, as the bare bands' conductivity masses, averaged over each edge's carriers at 300 K", "program": "The DFT code and BoltzTraP2 26.3.1"}, "notes": ["A carrier's mass is the harmonic mean over directions.", "The distance to the next band is the least at one k-point, among the states within 0.1 eV of the edge.", "The moments are held in their order, which a real crystal may have lost at 300 K. Another order, even of nearly the same energy, can halve or double a heavy mass.", "Values are capped at 50 mₑ. A heavier mass is only rough, and the interpolation's noise can make it far too light.", "These masses can depend strongly on the U, and with the same U two codes differed by a quarter in one of our tests. Real carriers in such a crystal may hop as small polarons, which are left out.", "The remaining notes are on the crystal's structure and ground state.", "In our tests on oxides, the gap in r²SCAN with a U missed measured ones by 0.5 eV on average, and was about as often too wide as too narrow.", "r²SCAN+U can choose the wrong magnetic order, or give one to a crystal that really has none."], "caution": "Some of these results are doubtful; see the notes after them.", "values": {"electron_mass_mₑ": 21, "electron_masses_by_direction_mₑ": {"in the ab plane": 15, "along c": "over 50"}, "electron_density_of_states_mass_mₑ": 21, "effective_density_of_conduction_states_at_300_K_per_cm3": 2.4e+21, "distance_to_the_next_conduction_band_of_its_spin_eV": 0.01, "hole_mass_mₑ": 4.3, "hole_masses_by_direction_mₑ": {"in the ab plane": 3.4, "along c": 9.4}, "hole_density_of_states_mass_mₑ": 4.9, "effective_density_of_valence_states_at_300_K_per_cm3": 2.7e+20, "distance_to_the_next_valence_band_of_its_spin_eV": 0.0}, "structure": {"cell": {"a": 5.14, "c": 13.893}, "sites": [["Mg", "3a", 0, 0, 0], ["Mg", "3a", 0, 0, 0.4965], ["Fe", "3a", 0, 0, 0.7126], ["Nb", "3a", 0, 0, 0.2086], ["O", "9b", 0.0366, 0.3481, 0.2705], ["O", "9b", 0.0411, 0.6827, 0.7724]], "relaxed_in": "r²SCAN+U (U = 2.5 eV on Fe)", "starting_structure": "a calculated one from the Alexandria database"}, "ground_state": {"method": "r²SCAN+U", "program": "dft", "energy_above_hull_meV_per_atom": 33, "magnetic_order": "antiferromagnetic"}, "notes_on_the_results": {"notes": ["Electrons: 14.6 mₑ in the ab plane and 160 along c, with a harmonic mean of 21.0. Their density-of-states mass, with all bands and valleys, is 21.0 mₑ. At the edge's own wavevector, the next band of its spin lies 0.07 eV higher. Among the states within 0.1 eV of the edge, that vertical distance falls to about 0.01 eV.", "The magnetic cell is twice as large as the crystal's primitive cell. That folds the bands, so the next band can be the same one, brought from another wavevector."], "on_the_method": {"known_error": "We have no test on magnets or on bands as narrow as its electrons' and holes', whose masses depend strongly on the functional and the U, and whose real carriers often hop as small polarons."}}, "run_times": {"this_property": ["r²SCAN+U single point with band energies, 6 runs (20 atoms, 256 k-points, spin-polarised): from 18 s (bands at 2 k-points) to 89 s (bands at 320 k-points) on 16 vCPUs (AMD EPYC), summing to 4.9 min.", "BoltzTraP2, band interpolation and Boltzmann transport (20 atoms, 12 bands, 286 irreducible k-points): 10 s on 4 vCPUs (Intel Xeon).", "Together these used 79 vCPU-minutes."]}}